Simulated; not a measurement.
{"material": "amorphous SiO₂/largely crystalline HfO₂ with an oxide layer of 50% Ge and 50% Zr", "family": "dipole layers between amorphous silica and largely crystalline hafnia", "design": {"dopant": "Ge", "codopant": "Zr", "share": 50}, "added_cations_1e14_per_cm2": {"Ge": 3.63, "Zr": 3.63}, "method": "Learned potentials made this structure. NEP89 quenched the two films, and PET-MAD relaxed them, and then, with every mass set to 25 u, melted the middle of the stack at 5000 K, held it at 3200 K for 4.5 ps, cooled it to 1400 K in 9 ps and then to 100 K, and relaxed it. r²SCAN at 500 eV (PAW, Γ point, dipole correction) then relaxed it for up to 12 steps, towards 0.12 eV/Å. Atoms tagged 0 stayed where the potentials put them, and those tagged 2 moved as one body. The undoped stacks' and crystalline oxides' values were calculated beforehand in the DFT code, with the same PAW files. A threshold shift is the vacuum step of a blank, which is the same stack with a layer of HfO₂, less this stack's.", "check_against_measurements": "This method missed its check: for six elements, differences between mean shifts were 0.32 V off, where 0.25 was allowed and predicting no change gives 0.44. That supports a large change's direction, and not its size. The other quantities are unchecked. No measured shift was compared for Ge. No measured shift was compared for Zr.", "limits": "There is no silicon channel, gate metal or fixed charge, and the layer was put at the interface by hand. The potentials have no explicit long-range electrostatics. PET-MAD's energies favour large dipoles more than r²SCAN's do, so it probably exaggerates differences between layers. The slab's free faces can set its gap. The melt's height is fixed by an assumed volume for each oxide, which the added thickness mostly repeats.", "note": "This is one small glass. Its step scatters from glass to glass by 0.6 to 1.2 V, depending on the layer, so only the mean of many is a prediction. A state's shares are as the DFT code divides it among the atoms, and another division would give other shares.", "zero_of_the_shifts": "The blank only adds HfO₂ to HfO₂, which should shift nothing, yet its vacuum step lies 0.26 ± 0.05 V from that of the stack with no layer, for an unknown cause. So the zero of these shifts is unsure by about that much, and those from the blank were mostly more negative than the measured ones. This layer's mean shift is negative from the blank and positive from the stack with no layer, so the calculation doesn't show which way it moves a threshold.", "threshold_shift_of_all_cells_V": {"mean": -0.046, "standard_error": 0.062, "cells": 127, "mean_from_the_stack_with_no_layer": 0.218}, "r2SCAN": {"vacuum_step_hafnia_less_silica_eV": -2.152, "slab_gap_eV": 3.945, "highest_filled_state_shares": {"O": 0.96, "Si": 0.01, "Hf": 0.01, "Zr": 0.01, "Ge": 0.01}, "lowest_empty_state_shares": {"O": 0.38, "Si": 0.0, "Hf": 0.62, "Zr": 0.0, "Ge": 0.0}, "threshold_shift_V": 1.007, "largest_force_left_eV_per_angstrom": 0.109, "dopants": {"Ge": {"effective_coordination_number": 4.34, "oxygen_bond_angstrom": 1.784, "share_of_its_oxygens_on_Si": 0.24, "share_of_its_oxygens_on_Hf": 0.59}, "Zr": {"effective_coordination_number": 5.38, "oxygen_bond_angstrom": 2.097, "share_of_its_oxygens_on_Si": 0.29, "share_of_its_oxygens_on_Hf": 0.47}}, "Si_O_Si_bridges": 43, "oxygens_on_one_Si": 10, "O_O_bonds": 0}, "structure_from_the_learned_potentials": {"cell_angstrom": [10.5, 10.5, 29.0], "elements": "O O O O O O O O O Si O O Si Si O Si Si Si O O O O O O O Si O O O O O Si O O O O O O O O O O Si Si Si O Si O O O Si O O O Si Si O O Si Si Si O Si O Si Si O O Si O Si Si O Hf O O Hf Hf Hf O O Hf Hf O O O O Hf O O O O Hf Hf Hf Hf Hf O O O O Hf Hf O O O Hf O Hf O O O Hf Hf O O Hf O O Hf O Hf O O O Hf Hf O O O O O O Hf O O O O O O O O O O Zr O O O O O O O O Zr O O O O Zr Ge Ge O Zr O Ge O Ge O", "tags": "011011101101010001010010001001110010000111001101111111010001000001001111211122121221111211221111112221122222122211212222221212211111221222121111111111111111111111111111", "positions_angstrom": [[2.528, 2.356, 7.757], [1.321, 9.897, 9.205], [2.515, 8.315, 17.978], [9.384, 2.866, 5.484], [5.186, 1.924, 10.752], [10.433, 6.271, 12.101], [5.163, 8.902, 15.314], [5.701, 1.542, 8.142], [2.398, 0.33, 11.701], [2.344, 8.67, 9.491], [9.777, 0.232, 5.754], [2.118, 8.355, 11.088], [1.121, 2.605, 8.531], [0.44, 2.573, 13.95], [4.651, 5.591, 5.215], [5.046, 5.304, 8.369], [5.757, 1.38, 6.53], [10.26, 9.704, 9.585], [10.267, 6.33, 7.57], [9.654, 1.701, 14.536], [6.161, 8.542, 7.872], [0.676, 4.146, 8.375], [0.545, 8.49, 16.513], [8.3, 8.687, 6.203], [2.06, 7.514, 8.355], [2.782, 2.344, 6.139], [1.141, 9.554, 13.627], [6.246, 7.569, 5.429], [6.214, 5.723, 7.337], [9.753, 0.465, 10.466], [10.096, 8.204, 10.218], [9.503, 6.834, 10.869], [2.756, 3.814, 5.451], [6.211, 10.37, 6.055], [7.584, 1.997, 9.832], [10.495, 1.789, 7.69], [9.468, 9.701, 8.209], [2.093, 6.323, 6.046], [4.251, 1.66, 5.916], [3.863, 9.103, 9.128], [1.304, 2.141, 10.015], [5.858, 8.404, 10.558], [6.706, 8.83, 6.375], [8.045, 3.649, 6.071], [2.207, 9.363, 12.424], [4.498, 1.418, 13.324], [3.29, 5.213, 6.033], [6.521, 8.657, 13.076], [0.583, 2.146, 12.42], [4.752, 6.617, 9.23], [4.554, 2.533, 12.119], [5.649, 4.0, 9.187], [3.376, 7.099, 15.797], [8.072, 7.359, 11.428], [1.117, 7.121, 7.084], [8.294, 1.022, 10.938], [1.428, 1.684, 5.49], [7.371, 4.934, 5.243], [9.78, 4.975, 8.336], [1.838, 1.824, 11.478], [6.162, 5.963, 5.732], [6.855, 2.518, 6.094], [9.676, 9.382, 6.638], [8.59, 4.231, 7.511], [10.389, 1.69, 6.058], [5.191, 8.184, 9.128], [3.717, 4.89, 7.563], [0.492, 8.458, 6.393], [8.122, 1.958, 13.896], [9.329, 5.589, 9.803], [6.031, 2.422, 9.462], [7.073, 8.627, 11.555], [3.604, 9.171, 23.785], [3.537, 4.446, 18.546], [10.352, 2.754, 19.527], [4.695, 6.107, 18.042], [1.856, 2.771, 23.355], [1.856, 8.02, 23.353], [0.107, 4.513, 18.311], [7.107, 6.73, 23.722], [3.613, 2.716, 19.906], [3.605, 5.356, 22.255], [5.356, 8.019, 23.354], [0.249, 0.254, 20.117], [4.417, 3.44, 15.37], [9.024, 3.776, 17.419], [7.19, 5.505, 19.806], [0.109, 0.106, 22.254], [7.635, 10.356, 17.72], [5.342, 6.451, 14.24], [0.103, 3.921, 23.779], [5.354, 9.486, 21.966], [1.699, 1.907, 19.676], [5.614, 2.073, 19.723], [4.954, 7.193, 19.747], [5.372, 7.004, 16.367], [7.258, 4.419, 18.063], [10.216, 0.786, 17.369], [0.106, 6.732, 23.721], [3.607, 1.481, 23.728], [1.856, 4.235, 21.963], [5.868, 4.414, 14.446], [3.766, 9.959, 17.519], [8.858, 9.49, 21.962], [1.858, 1.508, 21.773], [8.859, 6.761, 21.767], [8.856, 2.769, 23.348], [0.106, 9.173, 23.779], [9.135, 1.219, 18.986], [7.103, 3.92, 23.774], [5.352, 1.507, 21.767], [7.107, 1.48, 23.718], [8.874, 6.957, 19.672], [1.67, 8.945, 19.705], [5.356, 6.758, 21.77], [2.504, 0.016, 16.098], [5.354, 2.77, 23.348], [8.855, 4.238, 21.96], [8.861, 1.51, 21.766], [0.105, 5.355, 22.253], [1.858, 6.757, 21.77], [7.106, 0.103, 22.252], [9.023, 9.484, 15.366], [3.606, 3.922, 23.781], [1.707, 5.736, 17.636], [7.105, 5.355, 22.253], [3.606, 0.104, 22.259], [10.378, 8.189, 19.612], [8.71, 6.35, 14.358], [9.138, 6.346, 17.754], [3.695, 5.526, 20.182], [2.502, 0.219, 18.961], [1.858, 9.484, 21.961], [8.857, 8.022, 23.35], [7.293, 0.329, 20.165], [3.605, 6.73, 23.725], [0.106, 1.48, 23.725], [5.353, 4.236, 21.959], [3.599, 8.469, 20.295], [7.106, 9.171, 23.778], [7.478, 2.6, 19.107], [0.611, 6.52, 15.172], [10.281, 5.441, 20.041], [6.99, 8.134, 19.748], [6.969, 9.918, 15.791], [1.626, 1.966, 14.853], [5.312, 8.581, 17.973], [0.137, 4.129, 14.028], [1.857, 3.32, 18.178], [5.042, 0.661, 16.392], [5.339, 3.537, 18.285], [5.087, 0.302, 19.025], [3.0, 2.897, 11.815], [9.219, 7.498, 15.948], [7.184, 0.79, 14.433], [6.464, 5.228, 16.34], [3.624, 8.8, 13.016], [5.322, 3.85, 12.62], [3.736, 1.596, 15.116], [1.84, 7.188, 16.579], [6.574, 9.685, 18.964], [8.314, 1.89, 12.294], [0.431, 10.422, 15.599], [7.246, 7.875, 16.305], [4.997, 8.127, 13.734], [7.546, 3.375, 14.364], [10.258, 5.797, 13.784], [7.576, 10.107, 11.222]]}, "structure_after_r2SCAN": {"cell_angstrom": [10.5, 10.5, 29.0], "elements": "O O O O O O O O O Si O O Si Si O Si Si Si O O O O O O O Si O O O O O Si O O O O O O O O O O Si Si Si O Si O O O Si O O O Si Si O O Si Si Si O Si O Si Si O O Si O Si Si O Hf O O Hf Hf Hf O O Hf Hf O O O O Hf O O O O Hf Hf Hf Hf Hf O O O O Hf Hf O O O Hf O Hf O O O Hf Hf O O Hf O O Hf O Hf O O O Hf Hf O O O O O O Hf O O O O O O O O O O Zr O O O O O O O O Zr O O O O Zr Ge Ge O Zr O Ge O Ge O", "tags": "011011101101010001010010001001110010000111001101111111010001000001001111211122121221111211221111112221122222122211212222221212211111221222121111111111111111111111111111", "positions_angstrom": [[2.528, 2.356, 7.757], [1.355, 9.911, 9.176], [2.692, 8.316, 17.92], [9.384, 2.866, 5.484], [5.275, 1.907, 10.743], [10.488, 6.293, 12.051], [5.316, 8.948, 15.287], [5.701, 1.542, 8.142], [2.497, 0.365, 11.662], [2.369, 8.68, 9.468], [9.777, 0.232, 5.754], [2.174, 8.385, 11.075], [1.121, 2.605, 8.531], [0.578, 2.62, 13.949], [4.651, 5.591, 5.215], [5.046, 5.304, 8.369], [5.757, 1.38, 6.53], [10.297, 9.712, 9.562], [10.267, 6.33, 7.57], [9.772, 1.766, 14.505], [6.161, 8.542, 7.872], [0.676, 4.146, 8.375], [0.686, 8.515, 16.489], [8.3, 8.687, 6.203], [2.06, 7.514, 8.355], [2.782, 2.344, 6.139], [1.243, 9.61, 13.598], [6.246, 7.569, 5.429], [6.214, 5.723, 7.337], [9.807, 0.478, 10.441], [10.15, 8.214, 10.197], [9.531, 6.854, 10.841], [2.756, 3.814, 5.451], [6.211, 10.37, 6.055], [7.644, 2.037, 9.782], [10.495, 1.789, 7.69], [9.468, 9.701, 8.209], [2.093, 6.323, 6.046], [4.251, 1.66, 5.916], [3.885, 9.11, 9.107], [1.326, 2.163, 10.017], [5.88, 8.41, 10.554], [6.706, 8.83, 6.375], [8.045, 3.649, 6.071], [2.298, 9.407, 12.386], [4.585, 1.452, 13.299], [3.29, 5.213, 6.033], [6.592, 8.737, 13.052], [0.71, 2.171, 12.431], [4.76, 6.619, 9.236], [4.648, 2.555, 12.086], [5.66, 4.003, 9.182], [3.551, 7.176, 15.722], [8.114, 7.407, 11.409], [1.117, 7.121, 7.084], [8.351, 1.056, 10.884], [1.428, 1.684, 5.49], [7.371, 4.934, 5.243], [9.78, 4.975, 8.336], [1.935, 1.859, 11.452], [6.162, 5.963, 5.732], [6.855, 2.518, 6.094], [9.676, 9.382, 6.638], [8.59, 4.231, 7.511], [10.389, 1.69, 6.058], [5.206, 8.184, 9.129], [3.717, 4.89, 7.563], [0.492, 8.458, 6.393], [8.259, 2.016, 13.836], [9.327, 5.597, 9.797], [6.074, 2.432, 9.438], [7.114, 8.678, 11.519], [3.811, 9.178, 23.698], [3.738, 4.472, 18.456], [10.555, 2.776, 19.451], [4.879, 6.136, 17.965], [2.062, 2.777, 23.268], [2.062, 8.026, 23.266], [0.293, 4.52, 18.219], [7.314, 6.737, 23.635], [3.808, 2.752, 19.831], [3.811, 5.362, 22.168], [5.562, 8.025, 23.267], [0.45, 0.277, 20.034], [4.562, 3.498, 15.324], [9.208, 3.759, 17.343], [7.39, 5.511, 19.736], [0.316, 0.112, 22.167], [7.793, 10.401, 17.621], [5.488, 6.496, 14.171], [0.31, 3.928, 23.692], [5.561, 9.492, 21.879], [1.9, 1.932, 19.584], [5.792, 2.096, 19.636], [5.133, 7.232, 19.671], [5.563, 7.029, 16.303], [7.455, 4.442, 17.986], [10.386, 0.795, 17.316], [0.313, 6.738, 23.634], [3.813, 1.488, 23.641], [2.063, 4.241, 21.876], [6.011, 4.465, 14.377], [3.945, 9.964, 17.43], [9.064, 9.496, 21.875], [2.064, 1.515, 21.686], [9.065, 6.767, 21.68], [9.062, 2.775, 23.261], [0.313, 9.179, 23.692], [9.308, 1.257, 18.926], [7.309, 3.926, 23.688], [5.559, 1.513, 21.68], [7.313, 1.486, 23.632], [9.073, 6.968, 19.598], [1.851, 8.986, 19.623], [5.562, 6.764, 21.683], [2.66, 0.02, 16.036], [5.56, 2.776, 23.262], [9.061, 4.244, 21.873], [9.068, 1.516, 21.679], [0.312, 5.361, 22.166], [2.065, 6.763, 21.683], [7.312, 0.11, 22.166], [9.178, 9.501, 15.279], [3.812, 3.929, 23.694], [1.868, 5.754, 17.512], [7.311, 5.361, 22.166], [3.812, 0.111, 22.172], [10.567, 8.207, 19.56], [8.855, 6.332, 14.359], [9.302, 6.326, 17.686], [3.897, 5.551, 20.099], [2.703, 0.25, 18.872], [2.065, 9.49, 21.874], [9.063, 8.028, 23.263], [7.514, 0.326, 20.077], [3.812, 6.736, 23.638], [0.312, 1.487, 23.638], [5.56, 4.242, 21.872], [3.789, 8.516, 20.232], [7.313, 9.177, 23.692], [7.664, 2.638, 19.068], [0.799, 6.625, 15.041], [10.48, 5.455, 19.954], [7.186, 8.151, 19.67], [7.145, 9.95, 15.703], [1.749, 2.006, 14.864], [5.492, 8.6, 17.919], [0.334, 4.186, 14.036], [2.063, 3.344, 18.089], [5.178, 0.727, 16.349], [5.537, 3.557, 18.199], [5.277, 0.32, 18.965], [3.102, 2.938, 11.757], [9.389, 7.523, 15.894], [7.312, 0.863, 14.387], [6.636, 5.252, 16.266], [3.707, 8.842, 13.0], [5.434, 3.863, 12.578], [3.865, 1.651, 15.095], [2.007, 7.229, 16.496], [6.759, 9.702, 18.875], [8.427, 1.928, 12.235], [0.582, 10.448, 15.548], [7.42, 7.915, 16.275], [5.08, 8.175, 13.713], [7.696, 3.444, 14.286], [10.401, 5.829, 13.734], [7.598, 10.157, 11.159]]}, "run_times": ["melt and quench of 2 cells with the learned potential PET-MAD, 64 runs (168 atoms): 2,109 to 6,136 s each on 4 vCPUs (AMD EPYC, Intel Xeon).", "r²SCAN relaxation, 128 runs (168 atoms): 109 to 1,569 s each on 16 vCPUs (AMD EPYC, Intel Xeon).", "HSE06 single point, 4 runs (168 atoms): 424 to 1,477 s each on 16 vCPUs (AMD EPYC, Intel Xeon)."]}